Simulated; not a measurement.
{"formula": "Ba7Ag2Au2", "space_group": "Imm2", "property": "orbital make-up of the electronic states", "method": {"name": "r²SCAN, with Löwdin's projections of the states", "program": "our DFT code", "known_error": "In our tests on 61 crystals, our DFT code and VASP agreed within 0.05 eV on a centre and 1 point on a share nine times in ten, but another choice of orbitals often changes a share by 10 to 60% of itself, and typically moves a centre by 0.1 eV, or by 0.3 for an early metal's d and 0.7 for a metal's p."}, "notes": ["Our DFT code projects the states on free atoms' orbitals, made orthogonal by Löwdin's method, and our own script averages over energy, so counts and shares are approximate.", "A shell's centre is the mean energy of the middle 80% of its filled states, over all its element's atoms, and its marks are the means around their 10% and 90% points. Its count includes its share of the bonds, so a formally empty shell has one too.", "Energies are from the Fermi level, and states are counted down to −12 eV, or −17 for Ba 5p. A shell may have gaps between its marks, so its centre is a mean and needn't be a level. Weight in a distant band can pull a mark far out, and the centre too.", "Densities of states are of both spins, and are converged to about 5%, except beside narrow peaks and in dips. Those at the Fermi level are averaged over about 0.1 eV, so beside a steep edge they take in its tail.", "The rest of the states lies in shells that aren't named, such as most elements' outer s, or in no orbital, as between the atoms. Most metals' empty p shells aren't projected on, so their neighbours' counts and shares take in part of that weight.", "The empty d shell of Ba is projected on for the shares, and not for the counts.", "The d shell of Ba is wide enough to take in part of the neighbours' states, so its weight at the Fermi level can be too high.", "These states are calculated without spin–orbit coupling, which would split Au 5d and Ba 5p."], "caution": "The crystal's structure or ground state is in some doubt; see the notes after the results.", "structure": {"cell": {"a": 4.525, "b": 18.337, "c": 11.184}, "sites": [["Ba", "2a", 0, 0, 0], ["Ba", "4d", 0, 0.1138, 0.3808], ["Ba", "4d", 0, 0.3043, 0.5811], ["Ba", "4d", 0, 0.3719, 0.2321], ["Ag", "2a", 0, 0, 0.6384], ["Ag", "2b", 0, 0.5, 0.7231], ["Au", "4d", 0, 0.2433, 0.8711]], "relaxed_in": "r²SCAN", "starting_structure": "a calculated one from the Alexandria database"}, "values": {"filled_shells": {"Ba 5p": {"electrons_per_atom": 6.0, "centre_eV": -14.48, "lower_mark_eV": -14.7, "upper_mark_eV": -14.3}, "Ag 4d": {"electrons_per_atom": 9.9, "centre_eV": -4.9, "lower_mark_eV": -5.0, "upper_mark_eV": -4.8}, "Au 5d": {"electrons_per_atom": 9.9, "centre_eV": -4.5, "lower_mark_eV": -4.6, "upper_mark_eV": -4.4}}, "states_at_the_fermi_level_per_eV_per_atom": 0.8, "mean_states_per_eV_per_atom_in_ranges_from_the_fermi_level": {"−1.5 to 0 eV": 0.6, "−0.3 to 0 eV": 0.83, "0 to 0.3 eV": 0.95, "0 to 1.5 eV": 1.22}, "shares_at_the_fermi_level_percent": {"Ba 5d": 75, "Au 5d": 1, "Ag 4d": 1, "the rest": 23}, "states_at_the_fermi_level_per_eV_per_atom_of_its_element": {"Ba 5d": 0.95, "Ag 4d": 0.022, "Au 5d": 0.033}}, "ground_state": {"method": "r²SCAN", "program": "our DFT code", "energy_above_hull_meV_per_atom": 42, "magnetic_order": "antiferromagnetic", "kind_of_order_is_decided_in_this_method": false}, "notes_on_the_results": {"notes": ["Within 1.5 eV of the Fermi level the density of states, per eV and atom and averaged over about 0.1 eV, is highest (1.61) at the upper end of that range. Within 1.5 eV of the Fermi level it is lowest (0.11) at the lower end of that range.", "The remaining notes are on the crystal's structure and ground state.", "The magnetic order is undecided, since the lowest states are too close to rank with confidence. Only some starts reach its moments, and DFT often gives such a metal moments that the real one lacks, so this one's may not be real."]}, "run_times": {"this_property": ["Our DFT code, r²SCAN single point with density of states, 2 runs (22 atoms, 96 k-points, 360-point k-mesh for the density of states, spin-polarised): 37 to 38 min each on 16 vCPUs (AMD EPYC).", "Our DFT code, r²SCAN single point with density of states, 2 runs (22 atoms, 96 k-points, 360-point k-mesh for the density of states, spin-polarised): 23 to 27 min each on 32 vCPUs (Intel Xeon).", "Together these used 47 vCPU-hours.", "Of these, the runs added for the analysis of the shells (methods run: r²SCAN) used 24 vCPU-hours.", "Of these, the runs added for the analysis of the Fermi level (methods run: r²SCAN) used 22 vCPU-hours.", "A calculation may also rest on runs that weren't added for it."]}}